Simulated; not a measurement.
{"subject": "Diffusion of Ag in place of Ni, with one Ni vacancy, along the (101) twin boundary of NiSi (MnP type)", "series": ["Vacancies, alone or with a guest, diffusing along the (101) twin boundary of NiSi (MnP type), in which the moving element changes", "Diffusion of Ag in place of Ni, with one Ni vacancy, along grain boundaries of NiSi (MnP type), in which the boundary changes"], "method": "Plane-wave PAW r²SCAN, at a cutoff of 480 eV, with no spin–orbit coupling, zero-point energy, tunnelling or entropy. The periodic cell has 224 sites and one defect, 10.1 Å from its images. Its size is fixed, as are the atoms at its second boundary, 13.3 Å away. The perfect crystal's cell has 96 sites, and meshes that are about as dense. A learned potential proposed the defect's forms and the hops between them, some of several atoms at once, within about 4.5 Å of the boundary. An optimiser of ours then relaxed on r²SCAN's forces the forms that might be lowest, and the forms and saddles of the lowest routes, aiming at 0.03 eV/Å, on 4 k-points and with a Gaussian smearing of 0.25 eV. Those runs had no spin. It passed by those of the host's hops that the potential, corrected by the case's DFT results, put about 0.3 eV or more under their route's top. Hops in which atoms pass from site to site in a ring round the cell, or that take an antisite about half its width from the rest of the defect, were left out. Each relaxed hop was traced from end to end, in steps that move no atom by more than about 1 Å, so a short one may have no points but its ends and its top. No frequencies were calculated. Each energy is a single point on 21 k-points, with a search for lower electronic states, extrapolated from a smearing of 0.15 eV. There the program solves a few k-points and interpolates to the rest, and the search's trials take a coarser mesh. The other methods are such single points on r²SCAN's deciding structures, on 21 k-points, scaled to their own volume of NiSi: PBEsol (360 eV, lengths × 0.9978) and RPBE (360 eV, lengths × 1.0162). Lengths, charges and moments are r²SCAN's. A route is a chain of hops that carries Ag on without end, at least partly along the named direction, and its migration barrier is its highest point over that defect's lowest form. A guest and its vacancy or extra atom travel together, within about half the cell's width, so routes on which they part are left out. Of the host's atoms only Ni was sent from site to site, so forms and routes with antisites weren't sought, though any that turned up count. They could raise or lower the barrier. Each migration barrier counts from the lowest state in its own cell, so where the boundary binds the mover it can have a higher one than the crystal and still carry more.", "known_errors": "In random cases without a gap, a second search, twice as hard and on another potential, changed the easiest direction's value by 0.03 eV on average (2% of the mean value), and by over 0.1 eV in 4 of 32, and the other direction's by 0.02 eV on average (1% of the mean value), and by over 0.1 eV in 3 of 32. In tests, mostly of metals' grain boundaries, a new search in a cell of about twice the area changed the easiest direction's value by 0.15 eV on average (8% of the mean value), and by over 0.1 eV in 7 of 12, and the other direction's by 0.13 eV on average (6% of the mean value), and by over 0.1 eV in 3 of 11. One ordered boundary or interface at 0 K isn't a real one, which is more disordered and has many routes. ", "lab_check": "Too few measurements could be compared to pass or fail our migration barriers in conducting compounds. The mean error of r²SCAN was 1.56 eV for 3 loosely measured activation energies of guests in films of TiN (205% of their size, with all of ours too high). Such measurements disagree widely, and a film may have open gaps between its grains.", "clean_boundary": {"method": "r²SCAN", "crystal": "MnP type", "disorientation_deg": 85.01, "energy_J_m2": 0.573, "excess_volume_A": 0.15, "roomiest_hole_radius_A": 2.06, "roomiest_hole_radius_in_the_bulk_A": 1.93, "repeat_in_coincidence_cells": 2, "found_by": "A search of 978 trials on interatomic potentials, ranked by the learned PET-MAD, varied the grains' slide, the boundary's number of atoms and its repeat, at the crystal's composition. r²SCAN relaxed the lowest candidates, and this is the lowest of those that ended soundly, or the simplest that ties with it."}, "doubts": ["At the boundary a lone Ni vacancy's lowest route passes through antisites in r²SCAN. Those weren't sought systematically beside the guest, so the guest's barrier may be too high, and its values don't compare with that vacancy's.", "Some of these results are doubtful; see the notes after them."], "in_the_perfect_crystal": [{"defect": "Ag in place of Ni, with one Ni vacancy", "searched": {"PET-MAD": {"starts": 44, "forms": 32, "paths": 129}, "r²SCAN": {"forms": 14, "paths": 5, "further_tops_looked_at": 9}}, "forms": [{"form": "A", "Ag": {"neighbours_A": {"Si": [2.42, 2.48, 2.49, 2.55, 2.58, 2.59], "Ni": [2.64, 2.67, 2.68, 2.79]}, "next_atom_beyond_those_A": 3.17, "Voronoi_volume_A3": 13.6, "from_the_nearest_Ni_site_A": 0.11, "Bader_charge_e": -0.4}, "emptiest_Ni_site_before_it_was_emptied": {"neighbours_A": {"Si": [2.26, 2.31, 2.31, 2.36, 2.39, 2.39], "Ni": [2.64, 2.64, 2.69, 2.69]}, "next_atom_beyond_those_A": 3.34, "Voronoi_volume_A3": 11.5}, "nearest_atom_to_that_site_now_A": 1.83, "Ag_to_that_A": 4.11, "over_the_lowest_form_eV": {"r²SCAN": 0.0}}, {"form": "B", "Ag": {"neighbours_A": {"Si": [2.4, 2.48, 2.51, 2.51, 2.53, 2.61], "Ni": [2.66, 2.66, 2.7, 2.73]}, "next_atom_beyond_those_A": 3.26, "Voronoi_volume_A3": 13.4, "from_the_nearest_Ni_site_A": 0.04, "Bader_charge_e": -0.4}, "emptiest_Ni_site_before_it_was_emptied": {"neighbours_A": {"Si": [2.26, 2.31, 2.31, 2.36, 2.39, 2.39], "Ni": [2.64, 2.64, 2.69, 2.69]}, "next_atom_beyond_those_A": 3.34, "Voronoi_volume_A3": 11.5}, "nearest_atom_to_that_site_now_A": 2.05, "Ag_to_that_A": 3.85, "over_the_lowest_form_eV": {"r²SCAN": 0.06}}, {"form": "C", "Ag": {"neighbours_A": {"Si": [2.46, 2.47, 2.49, 2.53, 2.54, 2.62], "Ni": [2.65, 2.67, 2.69, 2.72]}, "next_atom_beyond_those_A": 3.31, "Voronoi_volume_A3": 13.5, "from_the_nearest_Ni_site_A": 0.11, "Bader_charge_e": -0.42}, "emptiest_Ni_site_before_it_was_emptied": {"neighbours_A": {"Si": [2.26, 2.31, 2.31, 2.36, 2.39, 2.39], "Ni": [2.64, 2.64, 2.69, 2.69]}, "next_atom_beyond_those_A": 3.34, "Voronoi_volume_A3": 11.5}, "nearest_atom_to_that_site_now_A": 1.89, "Ag_to_that_A": 4.08, "over_the_lowest_form_eV": {"r²SCAN": 0.08}}, {"form": "D", "Ag": {"neighbours_A": {"Si": [2.42, 2.45, 2.48, 2.51, 2.54, 2.59], "Ni": [2.66, 2.67, 2.68]}, "next_atom_beyond_those_A": 3.27, "Voronoi_volume_A3": 13.9, "from_the_nearest_Ni_site_A": 0.09, "Bader_charge_e": -0.46}, "emptiest_Ni_site_before_it_was_emptied": {"neighbours_A": {"Si": [2.26, 2.31, 2.31, 2.36, 2.39, 2.39], "Ni": [2.64, 2.64, 2.69, 2.69]}, "next_atom_beyond_those_A": 3.34, "Voronoi_volume_A3": 11.5}, "nearest_atom_to_that_site_now_A": 2.19, "Ag_to_that_A": 2.6, "over_the_lowest_form_eV": {"r²SCAN": 0.12}}, {"form": "E", "Ag": {"neighbours_A": {"Si": [2.44, 2.49, 2.49, 2.54, 2.55, 2.72], "Ni": [2.72, 2.75, 2.93]}, "next_atom_beyond_those_A": 3.09, "Voronoi_volume_A3": 15.1, "from_the_nearest_Ni_site_A": 0.28, "Bader_charge_e": -0.34}, "emptiest_Ni_site_before_it_was_emptied": {"neighbours_A": {"Si": [2.26, 2.31, 2.31, 2.36, 2.39, 2.39], "Ni": [2.64, 2.64, 2.69, 2.69]}, "next_atom_beyond_those_A": 3.34, "Voronoi_volume_A3": 11.5}, "nearest_atom_to_that_site_now_A": 2.1, "Ag_to_that_A": 2.48, "host_atoms_well_off_their_sites": 1, "over_the_lowest_form_eV": {"r²SCAN": 2.14}}], "main_hops": [{"hop": 1, "between_forms": ["D", "D"], "atoms_that_move_A": [["Ag", 2.5]], "Ag_at_the_top": {"neighbours_A": {"Si": [2.32, 2.32]}, "next_atom_beyond_those_A": 2.61, "Voronoi_volume_A3": 15.6, "Bader_charge_e": -0.27}, "top_over_its_two_ends_eV": {"r²SCAN": [1.12, 1.12]}, "top_over_the_lowest_form_eV": {"r²SCAN": 1.24}}, {"hop": 2, "between_forms": ["D", "E"], "atoms_that_move_A": [["Ni", 2.04]], "Ni_at_the_top": {"neighbours_A": {"Si": [2.07, 2.15, 2.16]}, "next_atom_beyond_those_A": 2.45, "Voronoi_volume_A3": 12.8, "Bader_charge_e": -0.82}, "top_over_its_two_ends_eV": {"r²SCAN": [2.45, 0.43]}, "top_over_the_lowest_form_eV": {"r²SCAN": 2.57}}], "lowest_route_in_any_direction": {"hops_in_a_repeat": 6, "repeat_A": 3.35, "highest_hop": 2, "migration_barrier_eV": {"r²SCAN": 2.57, "PBEsol": 2.59, "RPBE": 2.29}}}], "at_the_boundary": [{"defect": "Ag in place of Ni, with one Ni vacancy", "searched": {"PET-MAD": {"starts": 212, "forms": 305, "paths": 618}, "r²SCAN": {"forms": 33, "paths": 21, "further_tops_looked_at": 28}}, "forms": [{"form": "A", "Ag": {"height_A": 0.16, "neighbours_A": {"Si": [2.56, 2.56, 2.58, 2.59, 2.98, 2.99], "Ni": [2.57, 2.75, 2.79, 2.79]}, "next_atom_beyond_those_A": 3.48, "Voronoi_volume_A3": 16.7, "from_the_nearest_Ni_site_A": 2.0, "Bader_charge_e": -0.1}, "emptiest_Ni_site_before_it_was_emptied": {"height_A": 0.34, "neighbours_A": {"Si": [2.26, 2.31, 2.32, 2.38, 2.42], "Ni": [2.54, 2.58, 2.65, 2.78, 2.82]}, "next_atom_beyond_those_A": 3.23, "Voronoi_volume_A3": 12.2}, "nearest_atom_to_that_site_now_A": 2.01, "Ag_to_that_A": 2.01, "host_atoms_well_off_their_sites": 1, "over_the_lowest_form_eV": {"r²SCAN": 0.0}}, {"form": "B", "Ag": {"height_A": 0.01, "neighbours_A": {"Si": [2.5, 2.69, 2.77, 2.78, 2.9], "Ni": [2.58, 2.63, 2.74, 2.82, 2.82, 3.15]}, "next_atom_beyond_those_A": 3.24, "Voronoi_volume_A3": 15.9, "from_the_nearest_Ni_site_A": 1.66, "Bader_charge_e": -0.01}, "emptiest_Ni_site_before_it_was_emptied": {"height_A": 0.34, "neighbours_A": {"Si": [2.26, 2.31, 2.32, 2.38, 2.42], "Ni": [2.54, 2.58, 2.65, 2.78, 2.82]}, "next_atom_beyond_those_A": 3.23, "Voronoi_volume_A3": 12.2}, "nearest_atom_to_that_site_now_A": 1.9, "Ag_to_that_A": 4.12, "host_atoms_well_off_their_sites": 2, "over_the_lowest_form_eV": {"r²SCAN": 0.31}}, {"form": "C", "Ag": {"height_A": 0.05, "neighbours_A": {"Si": [2.47, 2.71, 2.82, 2.82, 2.85], "Ni": [2.59, 2.64, 2.77, 2.79, 2.87, 3.14]}, "next_atom_beyond_those_A": 3.22, "Voronoi_volume_A3": 16.1, "from_the_nearest_Ni_site_A": 1.15, "Bader_charge_e": -0.01}, "emptiest_Ni_site_before_it_was_emptied": {"height_A": 0.34, "neighbours_A": {"Si": [2.26, 2.31, 2.32, 2.38, 2.42], "Ni": [2.54, 2.58, 2.65, 2.78, 2.82]}, "next_atom_beyond_those_A": 3.23, "Voronoi_volume_A3": 12.2}, "nearest_atom_to_that_site_now_A": 1.42, "Ag_to_that_A": 3.54, "host_atoms_well_off_their_sites": 1, "over_the_lowest_form_eV": {"r²SCAN": 0.32}}, {"form": "D", "Ag": {"height_A": 1.57, "neighbours_A": {"Si": [2.58, 2.6, 2.6, 2.82, 3.04, 3.09, 3.11, 3.34, 3.34], "Ni": [2.66, 2.68, 2.78, 3.03, 3.33]}, "next_atom_beyond_those_A": 3.68, "Voronoi_volume_A3": 16.6, "from_the_nearest_Ni_site_A": 1.93, "Bader_charge_e": -0.02}, "antisites": ["Ag on Si, 2.3 Å from the empty site"], "atoms_between_sites": ["Si", "Si"], "element_of_the_empty_site": "Ni", "emptiest_Ni_site_before_it_was_emptied": {"height_A": 0.34, "neighbours_A": {"Si": [2.26, 2.31, 2.32, 2.38, 2.42], "Ni": [2.54, 2.58, 2.65, 2.78, 2.82]}, "next_atom_beyond_those_A": 3.23, "Voronoi_volume_A3": 12.2}, "nearest_atom_to_that_site_now_A": 1.76, "Ag_to_that_A": 2.14, "host_atoms_well_off_their_sites": 2, "over_the_lowest_form_eV": {"r²SCAN": 0.74}}, {"form": "E", "Ag": {"height_A": 0.28, "neighbours_A": {"Si": [2.43, 2.45, 2.69, 2.69, 2.81, 2.93], "Ni": [2.59, 2.68, 2.7, 2.75]}, "next_atom_beyond_those_A": 3.23, "Voronoi_volume_A3": 15.2, "from_the_nearest_Ni_site_A": 0.35, "Bader_charge_e": -0.17}, "emptiest_Ni_site_before_it_was_emptied": {"height_A": 1.78, "neighbours_A": {"Si": [2.29, 2.31, 2.32, 2.32, 2.37, 2.37]}, "next_atom_beyond_those_A": 2.63, "Voronoi_volume_A3": 11.8}, "nearest_atom_to_that_site_now_A": 1.74, "Ag_to_that_A": 3.51, "host_atoms_well_off_their_sites": 1, "over_the_lowest_form_eV": {"r²SCAN": 0.77}}, {"form": "F", "Ag": {"height_A": 0.03, "neighbours_A": {"Si": [2.45, 2.66, 2.8, 2.89], "Ni": [2.59, 2.66, 2.79, 2.8, 2.86]}, "next_atom_beyond_those_A": 3.24, "Voronoi_volume_A3": 16.5, "from_the_nearest_Ni_site_A": 1.59, "Bader_charge_e": -0.04}, "emptiest_Ni_site_before_it_was_emptied": {"height_A": 1.78, "neighbours_A": {"Si": [2.29, 2.31, 2.32, 2.32, 2.37, 2.37]}, "next_atom_beyond_those_A": 2.63, "Voronoi_volume_A3": 11.8}, "nearest_atom_to_that_site_now_A": 1.84, "Ag_to_that_A": 2.72, "host_atoms_well_off_their_sites": 3, "over_the_lowest_form_eV": {"r²SCAN": 1.63}}, {"form": "G", "Ag": {"height_A": 1.68, "neighbours_A": {"Si": [2.47, 2.48, 2.49, 2.53, 2.87], "Ni": [2.61, 2.83, 2.86, 2.88, 2.95]}, "next_atom_beyond_those_A": 3.13, "Voronoi_volume_A3": 15.8, "from_the_nearest_Ni_site_A": 0.57, "Bader_charge_e": -0.23}, "emptiest_Ni_site_before_it_was_emptied": {"height_A": 1.7, "neighbours_A": {"Si": [2.25, 2.3, 2.32, 2.34, 2.35, 2.36], "Ni": [2.58, 2.65, 2.66]}, "next_atom_beyond_those_A": 3.09, "Voronoi_volume_A3": 11.7}, "nearest_atom_to_that_site_now_A": 1.61, "Ag_to_that_A": 3.7, "host_atoms_well_off_their_sites": 2, "over_the_lowest_form_eV": {"r²SCAN": 1.77}}], "main_hops": [{"hop": 1, "between_forms": ["C", "one that isn't listed"], "atoms_that_move_A": [["Ni", 2.01]], "Ni_at_the_top": {"height_A": 1.03, "neighbours_A": {"Si": [2.21, 2.21, 2.22]}, "next_atom_beyond_those_A": 2.51, "Voronoi_volume_A3": 13.6, "Bader_charge_e": -0.41}, "top_over_the_lowest_form_eV": {"r²SCAN": 1.87}}, {"hop": 2, "between_forms": ["C", "E"], "atoms_that_move_A": [["Ni", 2.84], ["Ag", 1.45], ["Si", 1.25]], "Ag_at_the_top": {"height_A": 0.09, "neighbours_A": {"Si": [2.47, 2.71, 2.85, 2.88, 2.89], "Ni": [2.59, 2.62, 2.77, 2.79, 2.94, 3.09, 3.12]}, "next_atom_beyond_those_A": 3.17, "Voronoi_volume_A3": 16.2, "Bader_charge_e": 0.03}, "top_over_its_two_ends_eV": {"r²SCAN": [1.58, 1.12]}, "top_over_the_lowest_form_eV": {"r²SCAN": 1.9}}, {"hop": 3, "between_forms": ["F", "B"], "atoms_that_move_A": [["Ni", 1.98]], "Ni_at_the_top": {"height_A": 1.02, "neighbours_A": {"Si": [2.18, 2.23, 2.24]}, "next_atom_beyond_those_A": 2.59, "Voronoi_volume_A3": 13.8, "Bader_charge_e": -0.37}, "top_over_its_two_ends_eV": {"r²SCAN": [0.3, 1.62]}, "top_over_the_lowest_form_eV": {"r²SCAN": 1.93}}, {"hop": 4, "between_forms": ["one that isn't listed", "one that isn't listed"], "atoms_that_move_A": [["Ni", 1.26]], "Ni_at_the_top": {"height_A": 0.77, "neighbours_A": {"Si": [2.21, 2.27, 2.29, 2.37, 2.5], "Ni": [2.64, 2.68, 2.79]}, "next_atom_beyond_those_A": 3.02, "Voronoi_volume_A3": 12.9, "Bader_charge_e": -0.48}, "top": "Its higher end, as no barrier was found between the two.", "top_over_the_lowest_form_eV": {"r²SCAN": 2.38}}, {"hop": 5, "between_forms": ["one that isn't listed", "one that isn't listed"], "atoms_that_move_A": [["Ni", 1.86]], "Ni_at_the_top": {"height_A": 0.44, "neighbours_A": {"Si": [2.23, 2.28, 2.3, 2.32], "Ni": [2.53]}, "next_atom_beyond_those_A": 2.81, "Voronoi_volume_A3": 13.4, "Bader_charge_e": -0.42}, "top_over_the_lowest_form_eV": {"r²SCAN": 2.42}}, {"hop": 6, "between_forms": ["D", "G"], "atoms_that_move_A": [["Ni", 2.67], ["Ag", 1.38]], "Ag_at_the_top": {"height_A": 1.79, "neighbours_A": {"Si": [2.54, 2.56, 2.65, 2.84, 2.99, 3.13, 3.14], "Ni": [2.58, 2.6, 2.61, 2.63]}, "next_atom_beyond_those_A": 3.21, "Voronoi_volume_A3": 15.3, "Bader_charge_e": -0.05}, "top_over_its_two_ends_eV": {"r²SCAN": [1.7, 0.68]}, "top_over_the_lowest_form_eV": {"r²SCAN": 2.44}}], "lowest_route_along_[010]": {"hops_in_a_repeat": 19, "repeat_A": {"[010]": 6.69, "[-101]": 0.0}, "highest_hop": 3, "migration_barrier_eV": {"r²SCAN": 1.93, "PBEsol": 1.89, "RPBE": 1.68}}, "lowest_route_along_[-101]": {"hops_in_a_repeat": 22, "repeat_A": {"[010]": 0.0, "[-101]": 7.56}, "highest_hop": 6, "migration_barrier_eV": {"r²SCAN": 2.44, "PBEsol": 2.07, "RPBE": 2.02}}}], "result": {"in the perfect crystal": {"migration_barrier_eV": {"r²SCAN": 2.57, "PBEsol": 2.59, "RPBE": 2.29}}, "along [010]": {"migration_barrier_eV": {"r²SCAN": 1.93, "PBEsol": 1.89, "RPBE": 1.68}}, "along [-101]": {"migration_barrier_eV": {"r²SCAN": 2.44, "PBEsol": 2.07, "RPBE": 2.02}}, "segregation_energy_eV_negative_if_bound": {"r²SCAN": -1.74, "PBEsol": -1.39, "RPBE": -1.44}, "easiest_top_over_the_lowest_state_in_the_perfect_crystal_eV": {"r²SCAN": 0.19, "PBEsol": 0.5, "RPBE": 0.24}, "easiest_direction_less_the_perfect_crystal_eV": {"r²SCAN": -0.64, "PBEsol": -0.7, "RPBE": -0.62}, "agreement": "The methods agree on the sign. In r²SCAN, PBEsol and RPBE the migration barrier is lower along the boundary. They span 0.08 eV, or 11% of the largest.", "with_the_segregation_energy_counted": {"about": "That difference plus the segregation energy is the change in the activation energy of the flux that this defect carries, while it's dilute and in equilibrium with the perfect crystal. A strongly bound one soon fills its sites, and then gains less. Another defect may carry more.", "easiest_direction_less_the_perfect_crystal_eV": {"r²SCAN": -2.37, "PBEsol": -2.1, "RPBE": -2.05}, "agreement": "The methods agree on the sign. In r²SCAN, PBEsol and RPBE that flux has a lower activation energy along the boundary. They span 0.32 eV, or 14% of the largest."}, "log10_rates": {"about": "The common logarithm of (kT/h) exp(−E/kT), per second, with that migration barrier as E. The prefactor is assumed, and entropies and correlation are left out, so it may be off by a few powers of ten. It's for a defect that is already there.", "at_100_C": {"easiest direction": {"r²SCAN": -13.2, "PBEsol": -12.6, "RPBE": -9.8, "spread": 3.4}, "perfect crystal": {"r²SCAN": -21.8, "PBEsol": -22.1, "RPBE": -18.0, "spread": 4.1}}, "at_400_C": {"easiest direction": {"r²SCAN": -1.3, "PBEsol": -1.0, "RPBE": 0.6, "spread": 1.9}, "perfect crystal": {"r²SCAN": -6.1, "PBEsol": -6.2, "RPBE": -4.0, "spread": 2.2}}}}, "structures": {"of": "Ag in place of Ni, with one Ni vacancy, at the boundary, relaxed in r²SCAN", "cell_A": [[6.6893, 7.5588, 0.0], [-6.6893, 7.5588, 0.0], [0.0, 0.0, 26.6576]], "boundary_at_z_A": 13.33, "symbols": "Si Si Si Si Si Si Si Si Si Si Si Si Si Si Si Si Ni Ni Ni Ni Ni Ni Ni Ni Ni Ni Ni Ni Ni Ni Ni Ni Ni Ni Ni Ni Ni Ni Ni Ni Si Si Si Si Si Si Si Si Si Si Si Si Si Si Si Si Si Si Si Si Si Si Si Si Si Si Si Si Si Si Si Si Si Si Si Si Si Si Si Si Si Si Si Si Si Si Si Si Si Si Si Si Si Si Si Si Si Si Si Si Si Si Si Si Si Si Si Si Si Si Si Si Si Si Si Si Si Si Si Si Si Si Si Si Si Si Si Si Si Si Si Si Si Si Si Si Ni Ni Ni Ni Ni Ni Ni Ni Ni Ni Ni Ni Ni Ni Ni Ni Ni Ni Ni Ni Ni Ni Ni Ni Ni Ni Ni Ni Ni Ni Ni Ni Ni Ni Ni Ni Ni Ni Ni Ni Ni Ni Ni Ni Ni Ni Ni Ni Ni Ni Ni Ni Ni Ni Ni Ni Ni Ni Ni Ni Ni Ni Ni Ni Ni Ni Ni Ni Ni Ni Ni Ni Ni Ni Ni Ni Ni Ni Ni Ni Ni Ni Ni Ni Ni Ni Ag", "lowest_form_A": [[2.51, 5.13, 0.21], [5.85, 4.46, 0.3], [0.84, 1.82, 1.82], [4.18, 1.82, 1.82], [0.84, 5.6, 24.84], [4.18, 5.6, 24.84], [5.85, 0.68, 26.36], [2.51, 1.35, 26.45], [2.51, 12.69, 0.21], [5.85, 12.02, 0.3], [0.84, 9.38, 1.82], [4.18, 9.38, 1.82], [0.84, 13.16, 24.84], [4.18, 13.16, 24.84], [5.85, 8.24, 26.36], [2.51, 8.91, 26.45], [0.57, 6.38, 0.34], [4.44, 6.38, 0.34], [0.96, 4.14, 1.7], [4.05, 4.14, 1.7], [2.51, 0.21, 1.78], [5.85, 0.26, 1.91], [5.85, 4.04, 24.75], [2.51, 3.99, 24.88], [0.96, 0.36, 24.96], [4.05, 0.36, 24.96], [4.44, 2.61, 26.31], [0.57, 2.6, 26.31], [0.57, 13.94, 0.34], [4.44, 13.94, 0.34], [0.96, 11.7, 1.7], [4.05, 11.7, 1.7], [2.51, 7.77, 1.78], [5.85, 7.82, 1.91], [5.85, 11.6, 24.75], [2.51, 11.55, 24.88], [0.96, 7.92, 24.96], [4.05, 7.92, 24.96], [4.44, 10.16, 26.31], [0.57, 10.16, 26.31], [0.83, 6.3, 2.58], [4.18, 6.31, 2.58], [5.85, 4.38, 3.19], [2.51, 4.41, 3.31], [2.51, 1.31, 3.82], [5.85, 1.31, 3.88], [4.18, 5.98, 5.69], [0.84, 5.97, 5.69], [4.18, 2.88, 6.28], [0.84, 2.88, 6.28], [5.86, 0.95, 7.0], [2.5, 0.96, 7.01], [5.83, 5.43, 7.65], [2.53, 5.44, 7.66], [0.86, 2.54, 9.43], [4.18, 2.53, 9.42], [4.18, 7.02, 10.08], [0.78, 7.02, 10.08], [5.81, 5.15, 10.99], [2.55, 5.15, 10.99], [5.86, 2.01, 11.48], [2.5, 2.01, 11.48], [0.77, 6.94, 12.97], [4.18, 7.6, 12.94], [4.18, 2.49, 13.48], [0.86, 3.17, 13.6], [2.47, 5.66, 15.3], [5.89, 5.66, 15.3], [2.49, 1.23, 15.93], [5.87, 1.23, 15.92], [0.83, 3.16, 16.56], [4.18, 3.12, 16.68], [4.18, 6.21, 17.23], [0.83, 6.24, 17.23], [2.5, 1.6, 19.01], [5.86, 1.59, 19.03], [2.5, 4.69, 19.67], [5.86, 4.68, 19.68], [0.83, 6.62, 20.37], [4.18, 6.61, 20.38], [0.83, 2.16, 20.97], [4.18, 2.14, 21.0], [5.86, 5.08, 22.78], [2.5, 5.08, 22.84], [2.51, 0.62, 23.35], [5.85, 0.58, 23.47], [0.83, 2.52, 24.07], [4.18, 2.52, 24.07], [0.83, 13.86, 2.58], [4.18, 13.87, 2.58], [5.85, 11.93, 3.19], [2.51, 11.97, 3.31], [2.51, 8.87, 3.82], [5.85, 8.87, 3.88], [4.18, 13.52, 5.67], [0.83, 13.53, 5.69], [4.18, 10.44, 6.28], [0.83, 10.44, 6.28], [5.85, 8.51, 7.01], [2.51, 8.52, 7.01], [5.87, 12.97, 7.64], [2.48, 12.98, 7.65], [0.81, 10.1, 9.42], [4.18, 10.07, 9.43], [4.18, 14.53, 9.97], [0.89, 14.58, 10.08], [5.88, 12.65, 10.72], [2.48, 12.65, 10.72], [5.87, 9.64, 11.44], [2.48, 9.64, 11.44], [0.9, 14.49, 12.97], [4.18, 13.94, 13.14], [4.18, 10.41, 13.49], [0.81, 10.73, 13.59], [2.5, 13.3, 15.14], [5.86, 13.3, 15.14], [2.52, 8.81, 15.9], [5.84, 8.81, 15.9], [0.83, 10.72, 16.56], [4.18, 10.7, 16.63], [4.18, 13.79, 17.18], [0.84, 13.8, 17.23], [2.51, 9.16, 19.01], [5.85, 9.15, 19.02], [2.51, 12.25, 19.63], [5.85, 12.25, 19.63], [0.83, 14.18, 20.37], [4.18, 14.18, 20.36], [0.84, 9.71, 20.97], [4.18, 9.71, 20.98], [5.85, 12.63, 22.78], [2.51, 12.63, 22.83], [2.51, 8.18, 23.35], [5.85, 8.14, 23.47], [0.83, 10.08, 24.08], [4.18, 10.08, 24.08], [0.83, 2.88, 4.01], [4.18, 2.88, 4.02], [2.51, 6.62, 4.13], [5.85, 6.58, 4.14], [4.18, 0.67, 5.44], [0.84, 0.67, 5.44], [5.85, 4.39, 5.5], [2.51, 4.39, 5.54], [4.18, 7.02, 7.8], [0.84, 7.01, 7.8], [5.84, 3.17, 7.84], [2.51, 3.17, 7.85], [0.9, 4.83, 9.2], [4.18, 4.82, 9.23], [5.85, 0.96, 9.26], [2.51, 0.96, 9.26], [0.86, 3.62, 11.4], [4.18, 3.55, 11.42], [5.9, 7.37, 11.54], [2.46, 7.37, 11.53], [6.08, 1.22, 13.67], [2.28, 1.22, 13.68], [5.76, 3.4, 15.08], [2.6, 3.4, 15.08], [4.18, 7.25, 15.16], [0.87, 7.27, 15.19], [5.87, 4.65, 17.42], [2.49, 4.65, 17.42], [4.18, 0.92, 17.49], [0.82, 0.95, 17.47], [2.51, 6.89, 18.82], [5.84, 6.89, 18.82], [0.83, 3.18, 18.85], [4.18, 3.17, 18.9], [2.5, 0.57, 21.12], [5.86, 0.57, 21.16], [0.83, 4.42, 21.22], [4.18, 4.41, 21.23], [5.86, 2.78, 22.52], [2.5, 2.82, 22.53], [0.83, 6.64, 22.64], [4.18, 6.64, 22.64], [0.83, 10.44, 4.01], [4.18, 10.44, 4.01], [2.5, 14.18, 4.13], [5.85, 14.14, 4.13], [4.17, 8.24, 5.44], [0.84, 8.23, 5.44], [5.86, 11.94, 5.49], [2.5, 11.94, 5.53], [4.18, 14.56, 7.75], [0.83, 14.57, 7.8], [5.86, 10.72, 7.84], [2.5, 10.72, 7.85], [0.78, 12.39, 9.2], [4.18, 12.34, 9.16], [5.87, 8.54, 9.26], [2.49, 8.54, 9.26], [0.8, 11.18, 11.4], [4.18, 11.2, 11.43], [5.68, 14.83, 11.6], [2.68, 14.83, 11.6], [2.34, 12.53, 12.96], [6.03, 12.54, 12.97], [6.04, 8.79, 13.64], [2.32, 8.79, 13.64], [5.78, 10.99, 15.04], [2.58, 10.99, 15.04], [4.18, 14.9, 15.16], [0.8, 14.83, 15.19], [5.86, 12.24, 17.36], [2.5, 12.24, 17.36], [4.18, 8.49, 17.46], [0.85, 8.51, 17.47], [2.5, 14.45, 18.79], [5.85, 14.45, 18.8], [0.84, 10.73, 18.85], [4.18, 10.74, 18.87], [2.51, 8.13, 21.12], [5.85, 8.13, 21.16], [0.85, 11.98, 21.22], [4.18, 11.98, 21.2], [5.85, 10.34, 22.52], [2.51, 10.38, 22.53], [0.83, 14.2, 22.64], [4.18, 14.2, 22.63], [4.18, 5.07, 13.49]], "top_of_the_easiest_route_A": [[2.51, 5.13, 0.21], [5.85, 4.46, 0.3], [0.84, 1.82, 1.82], [4.18, 1.82, 1.82], [0.84, 5.6, 24.84], [4.18, 5.6, 24.84], [5.85, 0.68, 26.36], [2.51, 1.35, 26.45], [2.51, 12.69, 0.21], [5.85, 12.02, 0.3], [0.84, 9.38, 1.82], [4.18, 9.38, 1.82], [0.84, 13.16, 24.84], [4.18, 13.16, 24.84], [5.85, 8.24, 26.36], [2.51, 8.91, 26.45], [0.57, 6.38, 0.34], [4.44, 6.38, 0.34], [0.96, 4.14, 1.7], [4.05, 4.14, 1.7], [2.51, 0.21, 1.78], [5.85, 0.26, 1.91], [5.85, 4.04, 24.75], [2.51, 3.99, 24.88], [0.96, 0.36, 24.96], [4.05, 0.36, 24.96], [4.44, 2.61, 26.31], [0.57, 2.6, 26.31], [0.57, 13.94, 0.34], [4.44, 13.94, 0.34], [0.96, 11.7, 1.7], [4.05, 11.7, 1.7], [2.51, 7.77, 1.78], [5.85, 7.82, 1.91], [5.85, 11.6, 24.75], [2.51, 11.55, 24.88], [0.96, 7.92, 24.96], [4.05, 7.92, 24.96], [4.44, 10.16, 26.31], [0.57, 10.16, 26.31], [0.83, 6.3, 2.58], [4.18, 6.3, 2.58], [5.86, 4.37, 3.18], [2.51, 4.4, 3.31], [2.51, 1.3, 3.82], [5.85, 1.3, 3.88], [4.19, 5.94, 5.67], [0.85, 5.94, 5.69], [4.19, 2.84, 6.28], [0.85, 2.84, 6.28], [5.86, 0.9, 7.02], [2.5, 0.91, 7.02], [5.86, 5.37, 7.63], [2.53, 5.38, 7.65], [0.88, 2.49, 9.4], [4.18, 2.44, 9.43], [4.22, 6.92, 10.0], [0.88, 6.98, 10.13], [5.85, 5.0, 10.93], [2.55, 5.09, 10.79], [5.87, 1.99, 11.51], [2.5, 1.91, 11.48], [0.89, 6.97, 13.06], [4.14, 8.76, 12.88], [4.17, 2.57, 13.47], [0.91, 3.12, 13.62], [2.34, 5.6, 15.28], [5.81, 5.78, 15.33], [2.49, 1.24, 15.96], [5.88, 1.29, 15.93], [0.89, 3.18, 16.6], [4.17, 3.13, 16.7], [4.11, 6.41, 16.98], [0.83, 6.29, 17.27], [2.5, 1.62, 19.03], [5.86, 1.61, 19.03], [2.52, 4.74, 19.66], [5.83, 4.74, 19.66], [0.84, 6.65, 20.36], [4.17, 6.65, 20.38], [0.83, 2.18, 20.98], [4.18, 2.16, 21.0], [5.85, 5.09, 22.78], [2.5, 5.08, 22.84], [2.5, 0.63, 23.35], [5.86, 0.59, 23.47], [0.83, 2.52, 24.08], [4.18, 2.52, 24.08], [0.84, 13.86, 2.58], [4.18, 13.86, 2.58], [5.86, 11.92, 3.19], [2.51, 11.96, 3.31], [2.51, 8.86, 3.82], [5.86, 8.86, 3.88], [4.19, 13.49, 5.69], [0.84, 13.5, 5.7], [4.19, 10.4, 6.28], [0.83, 10.4, 6.28], [5.87, 8.48, 6.99], [2.51, 8.47, 6.96], [5.87, 12.95, 7.64], [2.49, 12.94, 7.67], [0.82, 10.03, 9.39], [4.2, 10.01, 9.38], [4.2, 14.48, 10.03], [0.8, 14.5, 10.14], [5.86, 12.58, 10.76], [2.52, 12.58, 10.74], [5.95, 9.54, 11.35], [2.46, 9.46, 11.24], [0.84, 14.46, 13.04], [4.22, 14.14, 13.16], [4.17, 11.24, 13.72], [0.73, 10.81, 13.65], [2.46, 13.41, 15.2], [5.87, 13.35, 15.21], [2.48, 8.95, 15.69], [5.83, 8.85, 15.9], [0.74, 10.81, 16.58], [4.15, 10.75, 16.55], [4.18, 13.82, 17.22], [0.8, 13.83, 17.28], [2.5, 9.22, 19.01], [5.83, 9.2, 19.01], [2.5, 12.28, 19.65], [5.85, 12.27, 19.65], [0.8, 14.22, 20.36], [4.18, 14.21, 20.38], [0.82, 9.75, 20.98], [4.17, 9.75, 20.96], [5.85, 12.65, 22.78], [2.5, 12.65, 22.83], [2.51, 8.19, 23.34], [5.85, 8.15, 23.47], [0.83, 10.08, 24.08], [4.18, 10.09, 24.07], [0.84, 2.86, 4.01], [4.18, 2.86, 4.02], [2.51, 6.61, 4.13], [5.86, 6.57, 4.13], [4.18, 0.64, 5.45], [0.86, 0.64, 5.44], [5.86, 4.35, 5.49], [2.52, 4.36, 5.53], [4.2, 6.97, 7.76], [0.86, 6.96, 7.81], [5.85, 3.11, 7.85], [2.53, 3.12, 7.85], [0.86, 4.78, 9.2], [4.22, 4.72, 9.19], [5.87, 0.9, 9.3], [2.5, 0.88, 9.28], [0.88, 3.54, 11.4], [4.12, 3.5, 11.41], [5.74, 7.27, 11.63], [2.69, 7.27, 11.65], [2.12, 5.0, 13.05], [6.01, 1.2, 13.68], [2.33, 1.16, 13.69], [5.67, 3.47, 15.07], [2.66, 3.38, 15.06], [0.84, 7.35, 15.26], [5.77, 4.74, 17.42], [2.53, 4.71, 17.4], [4.19, 0.95, 17.51], [0.82, 1.0, 17.51], [2.54, 6.95, 18.78], [5.8, 6.95, 18.8], [0.84, 3.22, 18.87], [4.18, 3.21, 18.92], [2.5, 0.59, 21.13], [5.86, 0.59, 21.17], [0.84, 4.45, 21.21], [4.17, 4.44, 21.24], [5.85, 2.8, 22.53], [2.5, 2.83, 22.54], [0.83, 6.65, 22.64], [4.18, 6.65, 22.64], [0.83, 10.42, 4.01], [4.19, 10.42, 4.01], [2.51, 14.16, 4.14], [5.85, 14.12, 4.14], [4.19, 8.2, 5.43], [0.83, 8.2, 5.44], [5.86, 11.92, 5.5], [2.51, 11.92, 5.54], [4.18, 14.52, 7.79], [0.83, 14.51, 7.83], [5.87, 10.69, 7.84], [2.51, 10.69, 7.83], [0.8, 12.32, 9.23], [4.2, 12.28, 9.19], [5.9, 8.46, 9.25], [2.52, 8.43, 9.2], [0.91, 11.05, 11.44], [4.15, 10.98, 11.5], [5.8, 14.78, 11.61], [2.61, 14.74, 11.61], [2.37, 12.55, 13.0], [6.05, 12.53, 13.02], [6.27, 8.8, 13.63], [3.27, 7.33, 14.35], [5.9, 11.04, 15.1], [2.41, 11.16, 15.12], [4.19, 14.93, 15.22], [0.76, 14.89, 15.26], [5.85, 12.26, 17.39], [2.49, 12.3, 17.4], [4.12, 8.6, 17.42], [0.88, 8.59, 17.46], [2.5, 14.48, 18.81], [5.85, 14.48, 18.81], [0.81, 10.78, 18.86], [4.17, 10.79, 18.85], [2.5, 8.16, 21.11], [5.84, 8.17, 21.16], [0.83, 12.01, 21.21], [4.17, 12.0, 21.21], [5.85, 10.36, 22.52], [2.5, 10.4, 22.52], [0.82, 14.21, 22.64], [4.18, 14.21, 22.64], [4.69, 5.29, 13.24]]}, "notes_on_the_results": {"doubts": ["For Ag in place of Ni, with one Ni vacancy, at the boundary: its route along [-101] passes a form with an atom on another element's site, and such routes weren't sought systematically."]}, "run_times": ["search for forms and paths on the learned potential PET-MAD (223 atoms): 22,147 s on 16 vCPUs (AMD EPYC 9755).", "r²SCAN relaxations of forms, paths and saddles in the DFT code, 19 runs (223 atoms): 33 to 288 s each on one H100.", "force constants on the learned potential PET-MAD, from which DFT's optimiser starts, 16 runs (223 atoms): 91 to 727 s each on 8 vCPUs (AMD EPYC 9755).", "search for forms and paths on the learned potential PET-MAD, 17 runs (95 to 223 atoms): 3 to 1,749 s each on 8 vCPUs (AMD EPYC, AMD EPYC 9755, Intel Xeon).", "r²SCAN single point, with a search for lower electronic states, in the DFT code, 13 runs (223 atoms): 54 to 67 s each on one H100.", "PBEsol stresses of the perfect crystal, for its lattice, in the DFT code (8 atoms): 54 s on 16 vCPUs (AMD EPYC).", "PBEsol single point, with a search for lower electronic states, in the DFT code, 5 runs (223 atoms): 28 s each on one H100.", "RPBE stresses of the perfect crystal, for its lattice, in the DFT code (8 atoms): 49 s on 16 vCPUs (AMD EPYC).", "RPBE single point, with a search for lower electronic states, in the DFT code, 5 runs (223 atoms): 28 to 40 s each on one H100.", "r²SCAN single point, with a search for lower electronic states, in the DFT code (224 atoms): 55 s on one H200.", "PBEsol single point, with a search for lower electronic states, in the DFT code (224 atoms): 27 s on one H200.", "RPBE single point, with a search for lower electronic states, in the DFT code (224 atoms): 39 s on one H200.", "r²SCAN relaxations of forms, paths and saddles in the DFT code, 21 runs (95 atoms): 166 to 1,701 s each on 8 vCPUs (AMD EPYC 9755).", "r²SCAN single point, with a search for lower electronic states, in the DFT code, 8 runs (95 to 96 atoms): 413 to 721 s each on 8 vCPUs (AMD EPYC, AMD EPYC 9755).", "PBEsol single point, with a search for lower electronic states, in the DFT code, 4 runs (95 to 96 atoms): 172 to 311 s each on 8 vCPUs (AMD EPYC, AMD EPYC 9755).", "RPBE single point, with a search for lower electronic states, in the DFT code, 4 runs (95 to 96 atoms): 156 to 252 s each on 8 vCPUs (AMD EPYC, AMD EPYC 9755)."]}